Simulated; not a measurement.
{"formula": "NaBe2F5", "space_group": "C2", "property": "spin–orbit splittings at the band edges", "method": {"name": "r²SCAN with spin–orbit coupling", "program": "dft", "known_error": "In our tests on 11 semiconductors with no atom heavier than tellurium, r²SCAN's split-off energies were typically 5% under the measured ones (in Carrier and Wei, arXiv:cond-mat/0403409), while its gaps are usually too narrow, and its spin splittings have had only one test against measurement (Sakano et al., arXiv:1205.3005)."}, "notes": ["The bands, and so the gap, were made self-consistent with spin–orbit coupling, with no atom moved.", "Coordinates of k are in the reciprocal axes of the conventional cell.", "The remaining notes are on the crystal's structure and ground state.", "The gap of a halide in r²SCAN is typically 25 to 35% too narrow, by our tests."], "structure": {"cell": {"a": 7.686, "b": 4.5, "c": 5.834, "beta": 104.38}, "sites": [["Na", "2a", 0, 0, 0], ["Be", "4c", 0.1804, 0.344, 0.5971], ["F", "2b", 0, 0.5116, 0.5], ["F", "4c", 0.1732, 0.0851, 0.4113], ["F", "4c", 0.2152, 0.2268, 0.8422]], "relaxed_in": "r²SCAN", "starting_structure": "a guess, made by putting other elements into another crystal's structure, and relaxing or resizing it with learned potentials"}, "values": {"r²SCAN_gap_without_the_coupling_eV": 7.73, "r²SCAN_gap_with_the_coupling_eV": 7.73, "valence_top_at": "zone-boundary point k = (1, 0, 0)", "conduction_bottom_at": "Γ", "valence_spin_splitting_meV": 0, "valence_spin_splitting_coefficient_α_eV_Å": "under 0.05", "conduction_spin_splitting_meV": 0, "conduction_spin_splitting_coefficient_α_eV_Å": "under 0.05"}, "ground_state": {"method": "r²SCAN", "program": "dft", "energy_above_hull_meV_per_atom": 37, "magnetic_order": "none"}, "notes_on_the_results": {"notes": ["Without the coupling, neither edge is a threefold level that lies clear of the other bands, so no split-off energy is given.", "Spins at the valence edge: the band's two branches lie within 1 meV of each other. Near the zone-boundary point k = (1, 0, 0) they have no splitting that is linear in k, or one with a coefficient under 0.05 eV Å. The fit gives about 0.010, which is too small to be resolved here.", "Spins at the conduction edge: the band's two branches lie within 1 meV of each other. Near Γ they have no splitting that is linear in k, or one with a coefficient under 0.05 eV Å.", "The remaining notes are on the crystal's structure and ground state.", "The crystal's relaxation began in space group P1 with 8 atoms in the primitive cell, and ended within 0.03 Å of the higher symmetry of space group C2."]}, "run_times": {"this_property": ["r²SCAN+SOC single point with band energies (8 atoms, 90 k-points, with a search for the band edges over many further k-points): 15 s on 16 vCPUs (Intel Xeon)."]}}